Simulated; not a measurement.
{"formula": "CdOH", "space_group": "C2/m", "property": "Bader charges", "method": {"name": "r²SCAN+rVV10, with Bader's analysis of the density", "program": "our DFT code", "known_error": "In our tests on over 100 crystals, our DFT code's and VASP's mean charges of an element differed by 0.01 e in the median, and by about 0.3 e at most, in perchlorates, where our DFT code's match a calculation with all the electrons."}, "notes": ["A Bader charge is not an oxidation state: in a salt it's usually smaller, and in an alloy it also counts how the atoms share the space.", "Our own script averages the atoms' charges, and gives any maximum of the density on a bond between two like atoms of a non-metal or metalloid to those atoms.", "The remaining notes are on the crystal's structure and ground state.", "The gap of an oxide of Zn, Cd, In or tetravalent Sn in r²SCAN+rVV10 is often half the real one."], "structure": {"cell": {"a": 11.684, "b": 3.547, "c": 4.276, "beta": 115.49}, "sites": [["Cd", "4i", 0.1027, 0, 0.2986], ["O", "4i", 0.3071, 0, 0.3416], ["H", "4i", 0.3209, 0, 0.1347]], "relaxed_in": "r²SCAN+rVV10", "starting_structure": "a calculated one from the Alexandria database"}, "values": {"mean_charges_e": {"Cd": 0.68, "O": -1.24, "H": 0.55}, "mean_basin_volumes_Å3": {"Cd": 22.4, "O": 14.8, "H": 2.7}}, "ground_state": {"method": "r²SCAN+rVV10", "program": "our DFT code", "energy_above_hull_meV_per_atom": 72, "magnetic_order": "none"}, "run_times": {"this_property": ["Our DFT code, r²SCAN+rVV10 single point with Bader charges (6 atoms, 540 k-points): 15 s on 4 vCPUs (Intel Xeon)."]}}